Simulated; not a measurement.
{"formula": "Cs3PbMn2Br9", "space_group": "P-3m1", "property": "band gap", "method": {"name": "HSE06, without phonons or spin–orbit coupling, but for the values that name the coupling", "program": "dft", "known_error": "In our tests on 44 magnetic insulators of 3d metals, HSE06 missed the measured gap, mostly an edge of absorption, by 0.7 eV on average, and was usually too wide."}, "notes": ["Excitations within a partly filled d shell can absorb light far below this gap.", "That is with the moments along c, and is only an estimate, since a magnet's band edges may be other states in the two methods.", "The remaining notes are on the crystal's structure and ground state.", "r²SCAN+U+rVV10 can choose the wrong magnetic order, or give one to a crystal that really has none."], "caution": "The crystal's structure or ground state is in some doubt; see the notes after the results.", "values": {"band_gap_eV": 3.58, "gap_type": "indirect", "valence_top_at": "K", "conduction_bottom_at": "A", "least_direct_gap_eV": 4.01, "least_direct_gap_at": "H", "band_gap_with_spin_orbit_eV": 3.11, "sizes_of_the_largest_moments_within_atomic_spheres_μB": {"Mn": 4.53}}, "structure": {"cell": {"a": 7.81, "c": 9.621}, "sites": [["Cs", "1a", 0, 0, 0], ["Cs", "2d", "1/3", "2/3", 0.3308], ["Pb", "1b", 0, 0, 0.5], ["Mn", "2d", "1/3", "2/3", 0.8461], ["Br", "3e", 0.5, 0, 0], ["Br", "6i", 0.1751, 0.8249, 0.6813]], "relaxed_in": "r²SCAN+U+rVV10 (U = 1.7 eV on Mn)", "starting_structure": "a calculated one from the Alexandria database"}, "ground_state": {"method": "r²SCAN+U+rVV10", "program": "dft", "energy_above_hull_meV_per_atom": 26, "band_gap_eV": 3.15, "band_gap_with_spin_orbit_eV": 2.69, "magnetic_order": "antiferromagnetic"}, "notes_on_the_results": {"notes": ["The gap with spin–orbit coupling is HSE06's, less the 0.47 eV that the coupling takes from the gap in r²SCAN+U+rVV10 on this structure.", "The remaining notes are on the crystal's structure and ground state.", "In rougher runs, whose k-points may differ, another magnetic order lies only 1.3 meV per Mn above the one that is given, and has a gap in r²SCAN+U+rVV10 that is about 0.3 eV narrower."]}, "run_times": {"this_property": ["HSE06 single point with band energies (15 atoms, 18 k-points, bands at 4 k-points, spin-polarised): 54 s on 16 vCPUs (AMD EPYC).", "PBEsol+U single point (15 atoms, 9 k-points, spin-polarised): 10 s on 4 vCPUs (Intel Xeon).", "HSE06 single point (15 atoms, 18 k-points, spin-polarised): 40 s on 16 vCPUs (Intel Xeon).", "Together these used 26 vCPU-minutes."]}}